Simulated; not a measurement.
{"formula": "In2ThCl6", "space_group": "P2_1/c", "property": "spin–orbit splittings at the band edges", "method": {"name": "r²SCAN with spin–orbit coupling", "program": "dft", "known_error": "In our tests on 11 semiconductors with no atom heavier than tellurium, r²SCAN's split-off energies were typically 5% under the measured ones (in Carrier and Wei, arXiv:cond-mat/0403409), while its gaps are usually too narrow, and its spin splittings have had only one test against measurement (Sakano et al., arXiv:1205.3005)."}, "notes": ["The bands, and so the gap, were made self-consistent with spin–orbit coupling, with no atom moved.", "The crystal has an inversion, which with time reversal keeps every level twofold, so no band's spins are split.", "Coordinates of k are in the reciprocal axes of the conventional cell.", "The remaining notes are on the crystal's structure and ground state.", "The gap of a halide in r²SCAN+rVV10 is typically 25 to 35% too narrow, by our tests."], "caution": "The crystal's structure or ground state is in some doubt; see the notes after the results.", "values": {"r²SCAN_gap_without_the_coupling_eV": 3.56, "r²SCAN_gap_with_the_coupling_eV": 3.54, "valence_top_at": "near k = (0, 0.33, 0)", "conduction_bottom_at": "near k = (0.17, 0.33, 0)", "valence_spin_splitting_meV": 0, "valence_spin_splitting_coefficient_α_eV_Å": 0, "conduction_spin_splitting_meV": 0, "conduction_spin_splitting_coefficient_α_eV_Å": 0}, "structure": {"cell": {"a": 7.056, "b": 8.368, "c": 11.675, "beta": 123.93}, "sites": [["In", "4e", 0.2699, 0.0889, 0.7424], ["Th", "2a", 0, 0, 0], ["Cl", "4e", 0.1497, 0.0379, 0.2662], ["Cl", "4e", 0.2292, 0.7768, 0.5604], ["Cl", "4e", 0.3662, 0.1584, 0.0409]], "relaxed_in": "r²SCAN+rVV10", "starting_structure": "a calculated one from the Alexandria database"}, "ground_state": {"method": "r²SCAN+rVV10", "program": "dft", "energy_above_hull_meV_per_atom": 61, "magnetic_order": "none"}, "notes_on_the_results": {"notes": ["Without the coupling, neither edge is a threefold level that lies clear of the other bands, so no split-off energy is given.", "The remaining notes are on the crystal's structure and ground state.", "The crystal's relaxation moved far from the starting structure.", "The crystal lies 61 meV per atom above another structure of this formula, one built by analogy with a form of In₂ThBr₆, in space group C2/c."]}, "run_times": {"this_property": ["r²SCAN single point (18 atoms, 24 k-points): 17 s on 4 vCPUs (Intel Xeon).", "r²SCAN single point (18 atoms, 72 k-points): 15 s on 16 vCPUs (Intel Xeon).", "r²SCAN single point with band energies, 2 runs (18 atoms, 24 k-points): 11 s (bands at 37 k-points) and 11 s (bands at 17 k-points) on 16 vCPUs (Intel Xeon).", "r²SCAN single point with band energies (18 atoms, 24 k-points, bands at 12 k-points): 26 s on 4 vCPUs (Intel Xeon).", "r²SCAN+SOC single point with band energies (18 atoms, 24 k-points, with a search for the band edges over many further k-points): 27 s on 16 vCPUs (Intel Xeon).", "Together these used 20 vCPU-minutes."]}}